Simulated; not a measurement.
{"formula": "Y2Si(PO4)2(P2O7)", "space_group": "P2_12_12", "property": "dielectric response", "method": {"name": "r²SCAN perturbation theory, at 0 K", "program": "dft", "known_error": "In our tests against measurements, in r²SCAN, electronic permittivities of main-group and closed-shell compounds were typically 4% too high (65 crystals), and static ones under 20 were 4% off (85, mostly measured at room temperature)."}, "notes": ["The indices and the reflectance, at normal incidence, hold well below the gap and above the vibrations, and the polarisability is by Clausius and Mossotti's relation. A single permittivity is a mean over directions, and the single index and the reflectance follow from the mean electronic permittivity. The principal indices are listed lowest first, and the birefringence is their spread.", "Tensors have x along a and y in the plane of a and b, and a Born tensor is that of the atom at its site's listed position, with a row for each direction of the field. An element's sites are numbered in the structure's order.", "The listed frequencies are harmonic, at Γ and transverse, with each degenerate set given once. Stability away from Γ wasn't calculated.", "The static permittivity is for a cell that keeps its shape, so it leaves out any part from a piezoelectric strain.", "The remaining notes are on the crystal's structure and ground state.", "The gap in r²SCAN is typically 20 to 30% too narrow, by our tests."], "caution": "Some of these results are doubtful; see the notes after them.", "structure": {"cell": {"a": 7.008, "b": 16.356, "c": 5.461}, "sites": [["Y", "4c", 0.0938, 0.2837, 0.1324], ["Si", "2a", 0, 0, 0.5374], ["P", "4c", 0.088, 0.1692, 0.686], ["P", "4c", 0.1349, 0.4273, 0.6507], ["O", "2b", 0, 0.5, 0.5707], ["O", "4c", 0.0717, 0.0726, 0.7176], ["O", "4c", 0.0773, 0.7922, 0.8308], ["O", "4c", 0.0871, 0.1856, 0.4153], ["O", "4c", 0.093, 0.3981, 0.9033], ["O", "4c", 0.1226, 0.3656, 0.4512], ["O", "4c", 0.1645, 0.97, 0.3504], ["O", "4c", 0.2354, 0.6986, 0.1749]], "relaxed_in": "r²SCAN", "starting_structure": "a calculated one from the Materials Project"}, "values": {"static_permittivity": 6.07, "electronic_permittivity": 2.51, "ionic_permittivity": 3.56, "refractive_index": 1.58, "principal_refractive_indices": [1.571, 1.585, 1.597], "birefringence": 0.026, "reflectance_below_the_gap": 0.051, "electronic_polarisability_Å3_per_formula_unit": 25.0, "static_permittivity_tensor": [[6.45, 0, 0], [0, 5.98, 0], [0, 0, 5.76]], "electronic_permittivity_tensor": [[2.47, 0, 0], [0, 2.51, 0], [0, 0, 2.55]], "born_charges_e": [{"site": "Y", "mean": 3.91, "tensor": [[3.81, 0.15, 0.06], [0.12, 3.56, 0.22], [0.09, -0.34, 4.36]]}, {"site": "Si", "mean": 3.49, "tensor": [[3.53, -0.33, 0], [-0.04, 4.26, 0], [0, 0, 2.68]]}, {"site": "P1", "mean": 3.6, "tensor": [[3.33, 0.2, 0.05], [0.18, 3.76, -0.06], [0.06, 0.56, 3.71]]}, {"site": "P2", "mean": 3.84, "tensor": [[3.77, -0.16, 0.11], [-0.14, 4.17, -0.35], [-0.48, 0.06, 3.58]]}, {"site": "O1", "mean": -1.88, "tensor": [[-1.96, 1.42, 0], [1.35, -2.71, 0], [0, 0, -0.96]]}, {"site": "O2", "mean": -1.73, "tensor": [[-1.03, -0.28, -0.11], [-0.37, -3.03, -0.38], [-0.13, -0.42, -1.13]]}, {"site": "O3", "mean": -1.81, "tensor": [[-2.44, 0.24, -0.37], [0.14, -1.29, 0.48], [-0.29, 0.52, -1.69]]}, {"site": "O4", "mean": -1.72, "tensor": [[-1.03, -0.09, 0.03], [-0.06, -1.55, 0.73], [0, 0.7, -2.58]]}, {"site": "O5", "mean": -1.66, "tensor": [[-1.0, -0.05, 0.13], [-0.06, -1.75, 0.84], [0.19, 0.87, -2.24]]}, {"site": "O6", "mean": -1.72, "tensor": [[-1.1, -0.11, -0.1], [-0.1, -1.93, -1.0], [-0.04, -0.87, -2.15]]}, {"site": "O7", "mean": -1.74, "tensor": [[-2.58, 0.79, 0.58], [0.71, -1.51, -0.26], [0.52, -0.19, -1.13]]}, {"site": "O8", "mean": -1.77, "tensor": [[-2.52, 0.3, -0.44], [0.2, -1.2, 0.39], [-0.35, 0.43, -1.6]]}], "infrared_active_frequencies_cm-1": [21, 25, 70, 76, 86, 90, 92, 94, 100, 103, 104, 113, 122, 133, 136, 147, 153, 170, 176, 183, 188, 194, 207, 212, 223, 227, 237, 238, 239, 245, 256, 265, 276, 278, 299, 303, 317, 325, 335, 337, 342, 367, 381, 385, 385, 408, 410, 415, 449, 450, 462, 465, 475, 477, 487, 498, 519, 520, 529, 537, 549, 558, 560, 574, 629, 634, 636, 655, 717, 758, 758, 769, 770, 811, 973, 1002, 1007, 1013, 1026, 1028, 1059, 1063, 1067, 1068, 1069, 1123, 1145, 1153, 1156, 1159, 1165, 1169, 1208, 1225, 1228, 1235, 1239], "permittivity_that_each_adds": [0.03, 0.04, 0.0, 0.02, 0.01, 0.02, 0.03, 0.03, 0.0, 0.0, 0.0, 0.0, 0.01, 0.14, 0.0, 0.0, 0.01, 0.29, 0.0, 0.01, 0.01, 0.01, 0.01, 0.0, 0.01, 0.5, 0.07, 0.0, 0.19, 0.08, 0.33, 0.02, 0.13, 0.17, 0.07, 0.01, 0.02, 0.0, 0.01, 0.01, 0.01, 0.01, 0.01, 0.01, 0.02, 0.0, 0.02, 0.02, 0.0, 0.16, 0.01, 0.15, 0.04, 0.0, 0.0, 0.0, 0.01, 0.06, 0.02, 0.02, 0.0, 0.01, 0.0, 0.0, 0.0, 0.01, 0.01, 0.01, 0.0, 0.0, 0.01, 0.01, 0.0, 0.02, 0.12, 0.09, 0.0, 0.0, 0.12, 0.0, 0.01, 0.0, 0.01, 0.0, 0.0, 0.07, 0.0, 0.0, 0.06, 0.01, 0.02, 0.01, 0.0, 0.0, 0.0, 0.07, 0.0], "other_optical_frequencies_cm-1": [62, 79, 103, 112, 130, 159, 173, 192, 206, 234, 263, 284, 322, 331, 358, 378, 413, 475, 493, 528, 573, 628, 644, 715, 810, 1013, 1041, 1060, 1145, 1164, 1204, 1234], "highest_polar_longitudinal_frequency_cm-1": 1319}, "ground_state": {"method": "r²SCAN", "program": "dft", "energy_above_hull_meV_per_atom": 11, "magnetic_order": "none"}, "notes_on_the_results": {"notes": ["Of the 3.56 that the ions add to the mean permittivity, 0.50 comes from the vibration at 227 cm⁻¹ (kinetic energy 48% Y and 42% O), 0.33 from that at 256 cm⁻¹ (51% Y and 41% O) and 0.29 from that at 170 cm⁻¹ (80% O and 16% Y). The lowest vibration that adds 0.1 or more is at 133 cm⁻¹ (55% O, 28% Y and 11% P), and adds 0.14. The polar vibrations' mean frequency, weighted by what each adds and taken over inverse squares, is 241 cm⁻¹. That leaves out those under 90 cm⁻¹, which together add only 0.09.", "The lowest optical vibration's kinetic energy is 70% O, 15% Y and 11% P, and the highest one's 64% O and 32% P.", "The lowest vibration at Γ, at 21 cm⁻¹, is too near zero to tell whether the crystal would distort.", "The stiffness against its softest strain is too small, or too uncertain, to tell whether the structure is mechanically stable."]}, "run_times": {"this_property": ["r²SCAN DFPT Γ-point phonons, permittivity and Born charges with their ground state (44 atoms, 18 k-points, further k-points of its own for the field's response): 3.1 min on 16 vCPUs (AMD EPYC)."]}}